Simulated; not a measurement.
{"formula": "La2RuAl", "space_group": "Cm", "property": "orbital make-up of the electronic states", "method": {"name": "r²SCAN, with Löwdin's projections of the states", "program": "our DFT code", "known_error": "In our tests on 61 crystals, our DFT code and VASP agreed within 0.05 eV on a centre and 1 point on a share nine times in ten, but another choice of orbitals often changes a share by 10 to 60% of itself, and typically moves a centre by 0.1 eV, or by 0.3 for an early metal's d and 0.7 for a metal's p."}, "notes": ["Our DFT code projects the states on free atoms' orbitals, made orthogonal by Löwdin's method, and our own script averages over energy, so counts and shares are approximate.", "A shell's centre is the mean energy of the middle 80% of its filled states, over all its element's atoms, and its marks are the means around their 10% and 90% points. Its count includes its share of the bonds, so a formally empty shell has one too.", "Energies are from the Fermi level, and states are counted down to −12 eV, or −17 for La 5d and Al 3p. A shell may have gaps between its marks, so its centre is a mean and needn't be a level. Weight in a distant band can pull a mark far out, and the centre too.", "Densities of states are of both spins, and are converged to about 5%, except beside narrow peaks and in dips. Those at the Fermi level are averaged over about 0.1 eV, so beside a steep edge they take in its tail.", "The rest of the states lies in shells that aren't named, such as most elements' outer s, or in no orbital, as between the atoms. Most metals' empty p shells aren't projected on, so their neighbours' counts and shares take in part of that weight.", "The d shell of La is wide enough to take in part of the neighbours' states, so its weight in the filled states and at the Fermi level can be too high.", "The f shell of La is empty in the free atom, so its count is mixed in from other states, and its weight in the filled states and at the Fermi level depends much on the projection."], "caution": "The crystal's structure or ground state is in some doubt; see the notes after the results.", "values": {"filled_shells": {"La 5d": {"electrons_per_atom": 2.1, "centre_eV": -1.62, "lower_mark_eV": -3.9, "upper_mark_eV": -0.2}, "La 4f": {"electrons_per_atom": 0.2, "centre_eV": -1.56, "lower_mark_eV": -3.2, "upper_mark_eV": -0.2}, "Ru 4d": {"electrons_per_atom": 7.4, "centre_eV": -2.14, "lower_mark_eV": -3.4, "upper_mark_eV": -1.1}, "Al 3p": {"electrons_per_atom": 1.9, "centre_eV": -2.13, "lower_mark_eV": -3.3, "upper_mark_eV": -0.4}}, "states_at_the_fermi_level_per_eV_per_atom": 0.8, "mean_states_per_eV_per_atom_in_ranges_from_the_fermi_level": {"−1.5 to 0 eV": 0.77, "−0.3 to 0 eV": 1.0, "0 to 0.3 eV": 0.61, "0 to 1.5 eV": 1.06}, "shares_at_the_fermi_level_percent": {"La 5d": 54, "Ru 4d": 14, "Al 3p": 13, "La 4f": 5, "the rest": 14}, "states_at_the_fermi_level_per_eV_per_atom_of_its_element": {"La 5d": 0.87, "La 4f": 0.074, "Ru 4d": 0.46, "Al 3p": 0.41}}, "structure": {"cell": {"a": 8.466, "b": 3.881, "c": 7.583, "beta": 108.33}, "sites": [["La", "2a", 0, 0, 0], ["La", "2a", 0.1518, 0, 0.5366], ["Ru", "2a", 0.4748, 0, 0.2646], ["Al", "2a", 0.7777, 0, 0.2694]], "relaxed_in": "r²SCAN", "starting_structure": "a calculated one from the Alexandria database"}, "ground_state": {"method": "r²SCAN", "program": "our DFT code", "energy_above_hull_meV_per_atom": 100, "magnetic_order": "ferromagnetic", "kind_of_order_is_decided_in_this_method": false}, "notes_on_the_results": {"notes": ["Within 1.5 eV of the Fermi level the density of states, per eV and atom and averaged over about 0.1 eV, is highest (1.64) at +1.25 eV. Within 1.5 eV of the Fermi level it is lowest (0.30) at −0.95 eV.", "The remaining notes are on the crystal's structure and ground state.", "Another structure of this formula, one built by analogy with a form of Ce₂RuAl, in space group P6_3cm, lies 69 meV per atom below the crystal.", "The magnetic order is undecided, since the lowest states are too close to rank with confidence. DFT often gives a metal weak moments that the real one lacks, so this one's may not be real."]}, "run_times": {"this_property": ["Our DFT code, r²SCAN single point with density of states (4 atoms, 500 k-points, 3,249-point k-mesh for the density of states, spin-polarised): 2.7 min on 16 vCPUs (Intel Xeon)."]}}